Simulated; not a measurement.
{"formula": "S2Br2", "space_group": "Aea2", "property": "electric field gradients and quadrupole couplings", "method": {"name": "r²SCAN+rVV10", "program": "dft", "known_error": "In our tests on 74 crystals, 83 quadrupole couplings of various elements lay typically 10% from the measured ones, and within 25% four times in five, though small ones can be far off."}, "notes": ["The gradients are for atoms at rest. Vzz is the tensor's principal value of largest size. A coupling is the size of eQVzz/h, for the isotope's tabulated quadrupole moment Q (Stone, IAEA, INDC(NDS)-0833, 2021).", "The remaining notes are on the crystal's structure and ground state.", "In a crystal of molecules, the gap in r²SCAN+rVV10 was typically 35 to 45% narrower than by G₀W₀ in our tests."], "values": {"sites": {"S": {"Vzz_1e21_V_per_m2": -25.4, "asymmetry": 0.68, "isotope": "33S", "quadrupole_coupling_size_MHz": 42.7, "highest_NQR_line_MHz": 22.9}, "Br": {"Vzz_1e21_V_per_m2": 73.0, "asymmetry": 0.09, "Vzz_axis": "towards a neighbouring S", "isotope": "79Br", "quadrupole_coupling_size_MHz": 545, "highest_NQR_line_MHz": 273}}}, "structure": {"cell": {"a": 13.813, "b": 6.524, "c": 5.07}, "sites": [["S", "8b", 0.0458, 0.1117, 0], ["Br", "8b", 0.1644, 0.0627, 0.3083]], "relaxed_in": "r²SCAN+rVV10", "starting_structure": "a measured one from the Crystallography Open Database"}, "ground_state": {"method": "r²SCAN+rVV10", "program": "dft", "energy_above_hull_meV_per_atom": 0, "magnetic_order": "none"}, "notes_on_the_results": {"notes": ["Among the atoms of Br, Vzz lies along 4 different directions.", "By Löwdin's projections, Br's p orbital along the axis of Vzz holds 1.25 electrons, and the two across it 1.94 each on average. These counts move charge from anions to cations, so they compare only between sites with like neighbours, and to about 0.03 electron. In our tests such counts followed large changes of a gradient, but not always those of about 10%."]}, "run_times": {"this_property": ["r²SCAN+rVV10 single point with electric field gradients (8 atoms, 216 k-points): 12 s on 4 vCPUs (AMD EPYC).", "r²SCAN+rVV10 single point (8 atoms, 216 k-points): 16 s on 4 vCPUs (AMD EPYC).", "Together these used 1.9 vCPU-minutes."]}}